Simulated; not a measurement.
{"formula": "AgVOF4", "space_group": "P2_1/c", "property": "surface energy and band edges", "of": {"face": "(1 1 0)", "termination": "F (out of VF2), with half a plane of F at 0.26 Å, F at 0.46 Å, half a plane of F at 1.01 Å, VF (out of VF2) at 1.21 Å and Ag at 1.35 Å beneath it as cut"}, "method": {"name": "r²SCAN on a slab", "program": "dft"}, "notes": ["The cut isn't flat, but goes round some atoms.", "The cut breaks 9.9 Ag–F (2.34 to 2.53 Å), 2.0 Ag–O (2.49 Å) and 2.0 V–F (2.47 Å) bonds per nm², for the two new faces together.", "The slab is bare and stoichiometric. A learned potential (PET-OMat) chose its cut and starting positions, from which r²SCAN relaxed it.", "The remaining notes are on the crystal's structure and ground state.", "r²SCAN puts Cu's and Ag's filled d levels too high, so such a compound's gap is typically 1 to 2 eV too narrow, and can close."], "caution": "Some of these results are doubtful; see the notes after them.", "structure": {"cell": {"a": 5.439, "b": 4.912, "c": 13.811, "beta": 98.48}, "sites": [["Ag", "4e", 0.1739, -0.0317, 0.4159], ["V", "4e", 0.3412, -0.0018, 0.1419], ["O", "4e", 0.1693, 0.7036, 0.5712], ["F", "4e", 0.1163, 0.2126, 0.1878], ["F", "4e", 0.3894, 0.2217, 0.5599], ["F", "4e", 0.3507, 0.1094, 0.8717], ["F", "4e", 0.3809, 0.6748, 0.7592]], "relaxed_in": "r²SCAN", "starting_structure": "a calculated one from the Materials Project", "slab": {"atoms": 112, "thickness_A": 14.5, "surface_cell": {"a": 7.33, "b": 13.81, "gamma": 96.3}}}, "values": {"surface_energy_J_per_m2": null, "ionisation_energy_eV": null, "electron_affinity_eV": null}, "ground_state": {"method": "r²SCAN", "program": "dft", "energy_above_hull_meV_per_atom": 0, "magnetic_order": "none"}, "notes_on_the_results": {"notes": ["More than 3.5 Å below the face, neighbouring atoms move 0.8 Å against each other as the slab relaxes, so it may no longer be a piece of this crystal. So its figures are unreliable, and none is given as a value.", "The remaining notes are on the crystal's structure and ground state.", "The crystal's relaxation moved far from the starting structure."], "on_the_method": {"known_error": "None applies, since it gives no value."}}, "run_times": {"this_property": ["The learned potential PET-OMat, first guess at the structure, which DFT may not use (28 atoms): 11 s on 4 vCPUs (Intel Xeon).", "The learned potential PET-OMat, screening and relaxations of candidate slabs, 3 runs (at most 128 atoms): from 4.8 min (1 face) to 13 min (15 faces) on 16 vCPUs (AMD EPYC), summing to 23 min.", "r²SCAN relaxation in a fixed cell, 9 runs (cell with vacuum): from 18 s (28 atoms, 12 k-points, 8 steps) to 2.7 min (112 atoms, 6 k-points, 12 steps) on 16 vCPUs, summing to 13 min.", "r²SCAN single point, 6 runs (28 atoms): from 17 s (9 k-points, cell with vacuum) to 44 s (20 k-points, cell with vacuum) on 4 vCPUs (AMD EPYC), summing to 2.5 min.", "r²SCAN single point, 10 runs (cell with vacuum): from 13 s (28 atoms, 20 k-points) to 70 s (112 atoms, 10 k-points) on 16 vCPUs (AMD EPYC), summing to 6.2 min.", "r²SCAN single point with band energies, 4 runs (cell with vacuum): from 44 s (56 atoms, 20 k-points, bands at 38 k-points) to 2.1 min (112 atoms, 10 k-points, bands at 18 k-points) on 16 vCPUs (AMD EPYC), summing to 5.8 min.", "r²SCAN single point with band energies, 2 runs (28 atoms, bands at 1 k-point): 14 s (24 k-points) and 20 s (36 k-points) on 4 vCPUs (AMD EPYC).", "HSE06 single point with band energies (28 atoms, 36 k-points, bands at 2 k-points): 55 s on 16 vCPUs (AMD EPYC).", "HSE06 single point, 4 runs (cell with vacuum): from 33 s (28 atoms, 9 k-points) to 2.5 min (84 atoms, 3 k-points) on 16 vCPUs (AMD EPYC), summing to 5.8 min.", "Together these used 15 vCPU-hours.", "These runs were for 5 cuts of its faces together."]}}